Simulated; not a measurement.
{"step": "Hf(N(CH3)2)3(Cp)* → Hf(cyclo[CCHCHCHCH])(N(CH3)2)3* + H*", "abbreviations": {"Cp": "cyclopentadienyl, C5H5"}, "face": "HfSi(210)", "about": "Part of a network of reactions for the thermal atomic layer deposition of HfSi on itself. The slab was cut from the crystal at rev-vdW-DF2's lattice (a = 6.878, b = 3.778, c = 5.234 Å), and is 6.0 Å thick, with its lowest 42% of atoms held and Si outermost. In rev-vdW-DF2 it had the lowest surface energy of 39 endings of 9 low-index faces that aren't polar, each in its smallest cell, at chemical potentials midway between those of the film's equilibria with its two neighbouring solids. In rev-vdW-DF2's tests of this slab with Cl, CO and an adatom, a finer k-mesh than the energies' moved an energy of adsorption by up to 0.004 eV (0.2%), a wider cell (where the site was the same) by 0.009 eV (0.5%), and more held layers by 0.07 eV (4.1%), where the percentages are of those energies' mean size.", "method": "Plane-wave PAW DFT in our DFT code. rev-vdW-DF2 made the structures and vibrations, from starts that learned potentials proposed, and r²SCAN+rVV10, optB88-vdW and RPBE are single points on those structures. optB88-vdW is close kin to rev-vdW-DF2, so their agreement shows little, and RPBE has no dispersion, so it binds large fragments too weakly. A star marks what is adsorbed. Each fragment is alone in its cell on a clean face, where a film that grows is crowded and rough. Energies are electronic, with no zero-point energy unless they say so. The slab is Hf48Si48, with its lowest 40 atoms held, in a cell of 2.14 nm² by 25 Å, with a dipole correction. Its k-mesh is 2×2 shifted for structures and 2×2 shifted for energies, which are extrapolated from a Gaussian smearing of 0.2 eV. Each energy had a search for lower electronic states. rev-vdW-DF2's also tested for a magnet, and the other methods have spin only where it found one. Wavenumbers are with the slab held still, so by the reduced mass the stretch of a bond to one of its atoms is too low, by up to about half where that atom is much the lighter. Reactants and products are each at their lowest found, and apart, from runs that aren't among those timed here. For a metal complex that any cycle doses, a whole silane, H2, O2, O3 and N2O, that is only among the forms in which it lands from the gas. Free molecules and solids were relaxed in rev-vdW-DF2 too, in cells and meshes of their own, and each method has one cutoff for them and the slab. Atoms count as bonded within 1.22 times the sum of their covalent radii plus 0.1 Å, and hollows of different stacking aren't told apart.", "search": "The learned potential PET-MAD began 18 scans and 40 guesses with the bonds half made, and refined the lowest, which it also tried at 24 other places. Another learned potential climbed from 32 copies of the lowest tops. DFT tried 3 of the lowest paths, and a lower one may exist. Moves between sites and conformers are taken to be faster than the step. One calculator jumped between all these structures, which is the likely cause of any warning on its trajectory's energy.", "known_errors": ["Against 15 barriers of small molecules on Ru, Rh, Ir and NiAl, derived from measurements (three are those of functionals that match molecular beams, one of them RPBE), the mean absolute error was 0.41 eV (46% of the mean size) in rev-vdW-DF2, 0.50 (55%) in r²SCAN+rVV10, 0.35 (39%) in optB88-vdW and 0.16 (18%) in RPBE. On average rev-vdW-DF2 put the 7 from the gas 0.56 eV (77%) too low, the 5 splittings on the surface 0.29 eV (31%) too low and the 3 recombinations 0.28 eV (22%) too high. In rev-vdW-DF2, 29 differences between them of over 0.2 eV (0.87 on average) were 58% off, and 86% had the right sign. So rev-vdW-DF2 missed our pass mark (0.2 eV and 25%, with differences under 50% off and 85% right in sign). RPBE met it. Trends between faces are barely tested. No measured case had a halogen, a precursor or a large ligand, or was on Mo or a silicide.", "In all 26 whole reactions that were checked against tabulated enthalpies (of metal halides, carbonyls and RuO₄), all four methods put the way from the gaseous precursor to the film too far uphill, by a mean 1.6 to 1.9 eV a molecule (47% to 57% of the mean size). Their spread doesn't show this error, and how it's shared among the steps is unknown.", "A random 162 steps were searched again on PET-MAD alone, about three times as hard and from another seed. In rev-vdW-DF2 its top was over 0.1 eV lower (about 14% of a typical barrier) in 24, and that much higher in 11. Only 10 of the lower ones were converged saddles that lead to the products, and those were at most 0.5 eV lower.", "As a test of the program alone, VASP made r²SCAN+rVV10 single points on the same structures for 1099 steps of smaller fragments without spin. Its barriers differed from our DFT code's by a mean 0.004 eV (0.6% of their mean size), and by at most 0.03."], "outcome": "The top is a saddle that was converged on DFT's forces, with a negative curvature along its mode. DFT relaxations from its two sides gave the structures before and after it. Those could stop at 0.05 eV/Å, so either may be a shelf and no true minimum.", "top_above_the_reactants_eV": {"rev-vdW-DF2": 0.72, "r²SCAN+rVV10": 0.78, "optB88-vdW": 0.81, "RPBE": 1.14, "range": "0.42 eV, 49% of their mean size (0.09 eV without RPBE)"}, "top_above_the_free_molecule_eV": {"rev-vdW-DF2": -0.9, "r²SCAN+rVV10": -1.02, "optB88-vdW": -0.95, "RPBE": 1.69, "range": "2.71 eV, 238% of their mean size (0.12 eV without RPBE)", "signs": "differ, but only by RPBE's"}, "reaction_energy_eV": {"rev-vdW-DF2": -1.24, "r²SCAN+rVV10": -1.21, "optB88-vdW": -1.05, "RPBE": -0.39, "range": "0.85 eV, 87% of their mean size (0.19 eV without RPBE)", "signs": "agree"}, "rates": {"about": "By transition-state theory, at kT/h over the highest in free energy of the top and the two sides, with no tunnelling, diffusion or count of equivalent paths. Where two fragments meet, a constant is per site, and is to be multiplied by both coverages. The adsorbate's atoms vibrate harmonically on a rigid slab, with imaginary modes and those under 50 cm⁻¹ raised to that, which understates the entropy of what is loosely bound.", "°C": [200, 300, 400], "forward": {"rev-vdW-DF2_zero_point_change_to_the_top_eV": -0.19, "rev-vdW-DF2_prefactor_over_the_top_at_300_°C_per_s": "2.6e+12", "log10_rate_constant_per_s": {"rev-vdW-DF2": [6.7, 7.8, 8.5], "r²SCAN+rVV10": [6.1, 7.3, 8.1], "optB88-vdW": [5.7, 7.0, 7.8], "RPBE": [2.2, 4.0, 5.3], "range": [4.5, 3.8, 3.2], "range_without_RPBE": [1.0, 0.8, 0.7]}}, "backward": {"rev-vdW-DF2_zero_point_change_to_the_top_eV": -0.06, "rev-vdW-DF2_prefactor_over_the_top_at_300_°C_per_s": "3.5e+13", "log10_rate_constant_per_s": {"rev-vdW-DF2": [-6.7, -3.1, -0.6], "r²SCAN+rVV10": [-7.0, -3.3, -0.8], "optB88-vdW": [-5.6, -2.2, 0.2], "RPBE": [-2.2, 0.6, 2.6], "range": [4.8, 3.9, 3.4], "range_without_RPBE": [1.4, 1.1, 1.0]}}, "from_the_gas": {"about": "Of an ideal gas that is trapped at every collision, and then either leaves or takes this step, on 15 sites a nm².", "collisions_per_site_and_s_at_10_Pa": [4200.0, 3800.0, 3500.0], "log10_chance_per_collision": {"rev-vdW-DF2": [0.0, -0.1, -0.7], "r²SCAN+rVV10": [0.0, 0.0, -0.1], "optB88-vdW": [0.0, 0.0, -0.4], "RPBE": [-25.1, -22.1, -19.9], "range": [25.1, 22.1, 19.8], "range_without_RPBE": [0.0, 0.1, 0.6]}}}, "in_rev-vdW-DF2": {"apart": {"Hf(N(CH3)2)3(Cp)*": "H to 1 Hf; N to 1 Hf", "Hf(cyclo[CCHCHCHCH])(N(CH3)2)3*": "Hf to 2 Hf and 2 Si; N to 1 Hf (×2); C to 1 Hf and 1 Si; C to 2 Hf; H to 1 Hf; C to 1 Hf (×3)", "H*": "H to 2 Hf"}, "along_the_path": {"before": {"eV_against_the_top_on_the_structures_mesh": -0.67, "parting_C35–H36_Å": 1.09, "bonded": "N to 1 Hf; H to 1 Hf"}, "top": {"eV_against_the_top_on_the_structures_mesh": 0.0, "parting_C35–H36_Å": 1.5, "bonded": "Hf to 1 Hf and 1 Si; N to 1 Hf; H to 1 Hf; C to 1 Hf; H to 2 Hf"}, "after": {"eV_against_the_top_on_the_structures_mesh": -0.24, "parting_C35–H36_Å": 2.11, "bonded": "Hf to 1 Hf and 1 Si; N to 1 Hf; C to 1 Hf; H to 2 Hf and 1 Si"}}, "at_the_top": {"bonds_to_the_slab_Å": {"Hf1–Si(s)": [3.08], "Hf1–Hf(s)": [3.73], "N6–Hf(s)": [2.28], "H12–Hf(s)": [2.34], "C35–Hf(s)": [2.44], "H36–Hf(s)": [2.0, 2.3]}, "own_bonds_Å": {"Hf1–N6": 2.31, "C2–N6": 1.49, "N6–C7": 1.49, "C11–H12": 1.14, "Hf1–N15": 2.09, "C11–N15": 1.43, "N15–C16": 1.45, "Hf1–N24": 2.1, "C20–N24": 1.46, "N24–C25": 1.46, "Hf1–C29": 2.47, "Hf1–C31": 2.5, "C29–C31": 1.42, "Hf1–C33": 2.51, "C31–C33": 1.42, "Hf1–C35": 2.5, "C33–C35": 1.43, "Hf1–C37": 2.45, "C29–C37": 1.42, "C35–C37": 1.44}, "bader_charge_e": -0.78, "bader_charges_e": {"Hf1": 2.2, "C2": 0.28, "N6": -1.21, "C7": 0.25, "C11": 0.35, "N15": -1.14, "C16": 0.32, "C20": 0.34, "N24": -1.14, "C25": 0.33, "C29": -0.15, "C31": -0.15, "C33": -0.17, "C35": -0.44, "C37": -0.19}, "work_function_eV": {"clean": 4.4, "with_it": 3.88}, "d_band_centre_of_the_bonded_atoms_when_clean_eV": 1.39, "largest_move_of_a_slab_atom_Å": 0.3, "wavenumbers_cm-1": "947i 40 43 52 58 63 88 100 109 127 135 151 163 179 184 199 202 212 218 227 238 241 249 263 273 286 290 316 323 332 336 361 367 419 468 519 528 549 590 641 791 806 833 838 840 857 882 934 941 996 1001 1011 1023 1037 1047 1053 1062 1066 1066 1077 1104 1111 1113 1114 1147 1174 1176 1211 1220 1281 1310 1331 1364 1365 1378 1380 1380 1384 1403 1404 1410 1411 1415 1424 1428 1435 1435 1442 1446 1451 1456 1462 2500 2692 2821 2831 2880 2881 2885 2888 2889 2895 2959 2962 2963 2976 2998 3037 3051 3052 3096 3111 3124 3131", "structure_Å": "Hf1 0.00 0.00 2.89; C2 3.02 1.12 2.66; H3 3.01 0.68 3.67; H4 3.53 0.41 1.99; H5 3.63 2.04 2.68; N6 1.65 1.42 2.13; C7 1.22 2.78 2.58; H8 0.29 3.07 2.07; H9 1.04 2.83 3.67; H10 1.99 3.53 2.32; C11 -3.20 -0.64 2.66; H12 -3.59 -0.56 1.59; H13 -3.00 -1.69 2.89; H14 -4.09 -0.32 3.24; N15 -2.07 0.21 2.86; C16 -2.49 1.60 2.80; H17 -2.91 1.86 1.79; H18 -1.65 2.29 2.98; H19 -3.28 1.82 3.54; C20 1.18 1.22 5.62; H21 0.92 2.03 6.32; H22 2.01 1.57 5.01; H23 1.55 0.37 6.24; N24 0.02 0.84 4.82; C25 -1.05 0.52 5.76; H26 -1.26 1.39 6.42; H27 -1.98 0.25 5.24; H28 -0.78 -0.32 6.43; C29 1.11 -1.92 3.99; H30 1.64 -1.74 4.92; C31 -0.26 -2.29 3.87; H32 -0.95 -2.44 4.69; C33 -0.54 -2.42 2.48; H34 -1.49 -2.75 2.07; C35 0.61 -2.11 1.70; H36 1.18 -3.08 0.71; C37 1.64 -1.81 2.67; H38 2.67 -1.57 2.43; Hf(s) 1.73 1.30 -0.14; Si(s) -0.89 0.42 -0.02; Hf(s) -2.77 -1.45 -0.42; Hf(s) 0.57 -1.84 -0.72; Hf(s) 1.02 -5.07 -0.44"}}, "notes": ["Hf(N(CH3)2)3(Cp)* is taken as it lands from the gas, with no full bond from its Hf to the slab. A form with one may be much lower, and may be the one in which it lands on another face.", "Whatever has over nine atoms other than H is in a wider cell than the rest. Each energy is taken against its own cell's clean slab.", "In RPBE the reactant lies above the free molecule at this structure, so that method's rates here mean little."], "doubts": ["Some of these results are doubtful; see the notes after them."], "notes_on_the_results": {"doubts": ["Hf(cyclo[CCHCHCHCH])(N(CH3)2)3* has a ring that lies on the slab, and holds its Hf by only one carbon, so it's well on the way to splitting."]}, "run_times": ["a search for a fragment's poses with the learned potential PET-MAD (134 atoms): 1,998 s on 16 vCPUs (AMD EPYC).", "a search for a step's saddles with the learned potential PET-MAD (134 atoms): 1,391 s on 16 vCPUs (AMD EPYC).", "rev-vdW-DF2 search for a saddle and its ends in our DFT code, with the learned potential PET-MAD choosing the steps (134 atoms): 2,419 s on 16 vCPUs (AMD EPYC).", "rev-vdW-DF2 relaxation of a slab in our DFT code (96 atoms): 89 s on 16 vCPUs (AMD EPYC).", "rev-vdW-DF2 single point on a slab in our DFT code, with a search for lower electronic states, 3 runs (96 to 134 atoms): 130 to 599 s each on 16 vCPUs (AMD EPYC, Intel Xeon).", "r²SCAN+rVV10 single point on a slab in our DFT code, with a search for lower electronic states, 2 runs (96 to 134 atoms): 327 to 1,680 s each on 16 vCPUs (Intel Xeon).", "optB88-vdW single point on a slab in our DFT code, with a search for lower electronic states, 2 runs (96 to 134 atoms): 138 to 139 s each on 16 vCPUs (Intel Xeon).", "RPBE single point on a slab in our DFT code, with a search for lower electronic states, 2 runs (96 to 134 atoms): 66 to 310 s each on 16 vCPUs (AMD EPYC, Intel Xeon).", "searches for saddles and their ends with a learned potential, and not DFT (134 atoms): 23 s on one shared H100.", "rev-vdW-DF2 force constants of an adsorbate by finite differences in our DFT code, 7 runs (134 atoms): 1,757 to 2,835 s each on 16 vCPUs (AMD EPYC, Intel Xeon)."]}